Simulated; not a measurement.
{"property": "formation energy and charge levels of a defect in a 2D semiconductor or insulator", "host": "monolayer InSe (GaSe type)", "formula": "InSe", "defect": "an adatom of vanadium (V)", "symbol": "V_ad", "series": ["Adatoms on monolayer InSe, with what is put in changing", "Monolayers with V as an adatom, with the host changing"], "method": "Plane-wave PAW DFT in our DFT code, on a free-standing monolayer that repeats only in its plane, with no symmetry and no vibrations. r²SCAN+rVV10 made 130 rough relaxations in a cell of 36 sites at one k-point, from different sites, remade bonds, random moves and net spins, and from the lowest neutral shapes among 120 relaxations in a learned potential. The search had no starts from the learned potential PET-MAD. In 3,051 other cases its starts gave a neutral form over 0.1 eV (4% of a typical gap) below the other first starts' in 1.0%, and such a form of another defect in 2.4%. That test covered only neutral states. r²SCAN+rVV10 relaxed the lowest few at each charge in the main cell of 144 sites at Γ, and HSE06, which has no dispersion here, relaxed the lowest few of those, and each charge's shape at the next. r²SCAN+rVV10 also tried HSE06's lowest. rev-vdW-DF2 relaxed only r²SCAN+rVV10's lowest, or failing that HSE06's. Each of these three functionals has its own lattice, which is held. Forces were brought under 0.025 eV/Å. The charges from −2 to +2 were tried. The screened hybrid is a single point on HSE06's structure. It is r²SCAN with a share of exact exchange that follows the sheet's calculated screening, from 14% at short range to 100% at long range. Spin–orbit coupling is only in the values that name it, which are single points with any moment along the normal. Each listed charge's lowest state in the main cell was tested by our DFT code's search for lower electronic states. A charged cell is corrected to a lone defect by our own form of the dielectric-slab correction (after Komsa and others, Phys. Rev. X 4, 031044), with r²SCAN+rVV10's static polarisabilities and the far atoms' potentials.", "lab_check_and_known_error": "This kind missed its lab check for levels, sites and ionisation energies, and passed it for the type of doping. The levels were measured by tunnelling in Mo and W dichalcogenides on substrates, while these sheets are free, and are themselves uncertain by 0.1 to 0.35 eV. With spin–orbit shifts added, HSE06's one-electron levels missed 21 measured depths by 0.30 eV on average (14% of the gap, against a mark of 10%), mostly by being shallower, and ordered 87% of clearly different pairs rightly. Its charge transition levels missed 12 by 0.29 eV (15%), the screened hybrid's by 0.27 (14%), and both ordered only 55% rightly. HSE06 had the measured type of doping in 24 of 26 cases, and the site, shape or spin in 10 of 14, some of them measured on thicker crystals, and two hosts' ionisation energies missed by 3% on average. Before doubtful measurements were set aside those were 25 of 29, 10 of 15 and, for three hosts, 6%. No formation energy was checked against a measurement. In r²SCAN+rVV10, and mostly in Mo and W dichalcogenides, a cell about twice as large moved formation energies and levels by 0.02 eV on average (under 1% of the mean energy or gap), though a shallow carrier's can move by 0.2. In that functional VASP repeated 49 formation energies to 0.02 eV on average (0.7% of their mean size), and 99 levels to under 0.01 eV (0.3% of the gap). In 59 cases from across this kind, a search with three times the starts found an HSE06 state that was over 0.1 eV lower (4% of a typical gap) at 10 of 195 charges, by up to 0.85 eV, though at none in a Mo or W dichalcogenide.", "definitions": "A defect counts as named while its guests stay near their sites and no other atom leaves its own by most of a bond. Other defects of the same atoms, such as swaps, weren't searched in full. Charge transition levels are thermodynamic, between the lowest shapes and spins found at each charge, and include the weakly screened energy of charging a sheet in vacuum. Of the band gaps, only the screened hybrid's and G₀W₀'s have that energy too, so a level just beyond another method's edge (a negative depth) can be inside a free sheet's gap. The screened hybrid's depths can be a few tenths of an eV too large, as its gap is mostly wider than G₀W₀'s and lacks spin–orbit coupling. A substrate or a dielectric would narrow the gap, and make donors and acceptors shallower. A carrier spreads over the cell if its mean weight on the outer half of the atoms is over 60% of that on all. A charge that is only such a carrier isn't counted, and a method that doesn't hold a charge has no value for its levels. A defect that is positive at mid-gap acts as a donor, and one that is negative as an acceptor, while a neutral one may still be a deep trap. There two charges are given where a level lies within 0.1 eV, and a neutral defect's spread carrier counts as given up. The screening length is 2π times the in-plane polarisability. One-electron levels are Kohn–Sham eigenvalues above that method's valence band, aligned by the far atoms with no charge correction. They're among the ten bands on either side of the last filled one, less those that spread over the cell. Without spin or spin–orbit coupling each holds two electrons. HSE06's solid reservoirs have r²SCAN+rVV10's cells, which are scaled to its own minimum unless they hold layers, chains or molecules. In a limit that is rich in one of the host's elements, the monolayer sets the other's, and no further compound is considered. A method in which the monolayer is unstable against its elements has no such limits. Heights count from the bent sheet, and nearest atoms are in Å from the defect's middle, with z along the normal. Moments are Hirshfeld's. A small v is a vacancy.", "notes": ["HSE06 suits metals poorly, so its formation energies that rest on metallic vanadium are less sure, though the levels don't rest on that. In HSE06, r²SCAN+rVV10 and rev-vdW-DF2 that metal has a cohesion of about 3.5, 4.9 and 5.6 eV an atom.", "In HSE06 neutral V_ad is metastable, since a separate search found the same atom 0.24 eV lower inside the layer. No barrier between them was calculated.", "V_ad(+1) is counted, in r²SCAN+rVV10 and the runs that start from it, with another shape. There: One V lies 0.40 Å beyond the sheet's outer plane of atoms, in a hollow, with 3 Se at 2.42 and 2.53 (×2) Å and 3 In at 2.84 (×2) and 3.06 Å.", "V_ad(-1) is counted, in r²SCAN+rVV10 and the runs that start from it, with a net spin of 2 μB and another shape. There: One Se lies 1.64 Å outwards and 0.49 Å sideways from a site of Se, with 1 V at 2.32 Å and 1 In at 2.65 Å. From it, that site's other neighbours are 2 In at 3.91 Å. One V lies 0.39 Å beyond the sheet's outer plane of atoms, with 3 Se at 2.32 and 2.73 (×2) Å and 3 In at 2.70 (×2) and 3.23 Å. Around a taken site of Se, In–In has closed from 4.01 to 3.27 Å. Of the host's atoms, these have drawn together: In–In from 4.01 to 3.26 Å. The sheet bends by 0.1 Å across the cell.", "V_ad(-1) ended with another shape in rev-vdW-DF2 than it started with.", "At the charge -2, HSE06 didn't hold a further electron at the defect."], "host_values": {"lattice_constants_Å": {"HSE06": [4.039], "r²SCAN+rVV10": [4.007], "rev-vdW-DF2": [4.049]}, "bonds_in_HSE06_Å": {"In–Se": [2.65], "In–In": [2.8]}, "band_gap_eV": {"HSE06": 2.27, "screened hybrid": 3.18, "r²SCAN+rVV10": 2.07, "rev-vdW-DF2": 1.46, "r²SCAN+rVV10 with spin–orbit coupling": 2.05, "G₀W₀ from r²SCAN, on HSE06's structure": 3.02}, "valence_band_from_the_vacuum_eV": {"HSE06": -6.43, "screened hybrid": -6.95, "r²SCAN+rVV10": -6.27, "rev-vdW-DF2": -6.16, "r²SCAN+rVV10 with spin–orbit coupling": -6.24}, "static_screening_length_in_r²SCAN+rVV10_Å": 40.1, "carriers_trapped_by_the_perfect_sheet": {"about": "In the same cells and methods, the sheet with no defect was searched for a pair of holes or of electrons that traps itself, from joined atoms and broken bonds, and in HSE06 for a single carrier, from a few distortions. A positive depth means that they are lower trapped than in the band, and a negative one that the state is metastable. No barrier to trapping was calculated, and none of this was checked against a measurement.", "states": [{"carriers": "a hole", "structure_in_HSE06": "No bond is made or broken. The largest moment is 0.09 μB, on Se.", "transition": "(+1/0)", "above_the_valence_band_eV": {"HSE06": -0.24, "screened hybrid": 0.2}}, {"carriers": "two holes", "structure_in_HSE06": "One In lies 1.09 Å outwards from a site of In, with 3 Se at 2.52 Å. One In lies 1.09 Å outwards from a site of In, with 3 Se at 2.52 Å. Those two sites are 2.80 Å apart, one above the other.", "transition": "(+2/0)", "above_the_valence_band_eV": {"HSE06": -0.41, "screened hybrid": -0.05, "r²SCAN+rVV10": -0.74}}]}, "formation_energy_eV_per_formula_unit": {"HSE06": -1.29, "r²SCAN+rVV10": -1.2, "rev-vdW-DF2": -0.89}}, "formation_energy_when_neutral_eV": {"from non-magnetic bcc V": {"HSE06": 1.68, "r²SCAN+rVV10": 2.56, "rev-vdW-DF2": 2.86}}, "energy_released_as_the_free_neutral_atom_joins_the_sheet_eV": {"HSE06": 1.84, "r²SCAN+rVV10": 2.35, "rev-vdW-DF2": 2.71}, "charge_with_the_Fermi_level_at_mid_gap": {"HSE06": "+1 or 0", "screened hybrid": "+1 or 0", "r²SCAN+rVV10": "+1 or 0", "rev-vdW-DF2": "+1 or 0"}, "charges_stable_within_the_gap": {"HSE06": [2, 1, 0], "screened hybrid": [2, 1, 0, -1]}, "charge_transition_levels": [{"transition": "(+2/+1)", "caution": "Some of these results are doubtful; see the notes after them.", "from_the_vacuum_eV": {"HSE06": -5.64, "screened hybrid": -5.65, "r²SCAN+rVV10": -5.73, "rev-vdW-DF2": -6.08, "r²SCAN+rVV10 with spin–orbit coupling": -5.73}, "above_the_valence_band_eV": {"HSE06": 0.79, "screened hybrid": 1.29, "r²SCAN+rVV10": 0.54, "rev-vdW-DF2": 0.08, "r²SCAN+rVV10 with spin–orbit coupling": 0.51}, "below_the_conduction_band_eV": {"HSE06": 1.48, "screened hybrid": 1.89, "r²SCAN+rVV10": 1.54, "rev-vdW-DF2": 1.38, "r²SCAN+rVV10 with spin–orbit coupling": 1.54}, "notes_on_the_results": {"caution": ["At the charge +1, r²SCAN+rVV10 has another shape or spin than HSE06, and rev-vdW-DF2 starts from that."]}}, {"transition": "(+1/0)", "caution": "Some of these results are doubtful; see the notes after them.", "from_the_vacuum_eV": {"HSE06": -5.2, "screened hybrid": -5.32, "r²SCAN+rVV10": -5.32, "rev-vdW-DF2": -5.46, "r²SCAN+rVV10 with spin–orbit coupling": -5.32}, "above_the_valence_band_eV": {"HSE06": 1.23, "screened hybrid": 1.63, "r²SCAN+rVV10": 0.95, "rev-vdW-DF2": 0.7, "r²SCAN+rVV10 with spin–orbit coupling": 0.92}, "below_the_conduction_band_eV": {"HSE06": 1.04, "screened hybrid": 1.55, "r²SCAN+rVV10": 1.12, "rev-vdW-DF2": 0.77, "r²SCAN+rVV10 with spin–orbit coupling": 1.12}, "notes_on_the_results": {"caution": ["At the charge +1, r²SCAN+rVV10 has another shape or spin than HSE06, and rev-vdW-DF2 starts from that."]}}, {"transition": "(0/-1)", "caution": "Some of these results are doubtful; see the notes after them.", "from_the_vacuum_eV": {"HSE06": -4.04, "screened hybrid": -4.09, "r²SCAN+rVV10": -4.22, "rev-vdW-DF2": -4.52, "r²SCAN+rVV10 with spin–orbit coupling": -4.22}, "above_the_valence_band_eV": {"HSE06": 2.39, "screened hybrid": 2.86, "r²SCAN+rVV10": 2.05, "rev-vdW-DF2": 1.64, "r²SCAN+rVV10 with spin–orbit coupling": 2.02}, "below_the_conduction_band_eV": {"HSE06": -0.12, "screened hybrid": 0.32, "r²SCAN+rVV10": 0.02, "rev-vdW-DF2": -0.18, "r²SCAN+rVV10 with spin–orbit coupling": 0.03}, "notes_on_the_results": {"caution": ["At the charge -1, r²SCAN+rVV10 has another shape or spin than HSE06, and rev-vdW-DF2 starts from that."]}}], "agreement_of_the_methods": "HSE06, r²SCAN+rVV10 and rev-vdW-DF2 agree on the sign of the formation energy from the elements, and span 1.18 eV, or 41% of the largest. HSE06, screened hybrid, r²SCAN+rVV10 and rev-vdW-DF2 agree on its charge at mid-gap, though a level lies close to there. From the vacuum, the 4 functionals' (+2/+1) levels span 0.44 eV, or 19% of HSE06's gap. From the vacuum, the 4 functionals' (+1/0) levels span 0.26 eV, or 11% of HSE06's gap. From the vacuum, the 4 functionals' (0/-1) levels span 0.48 eV, or 21% of HSE06's gap.", "states": [{"charge": 2, "method": "HSE06", "net_spin_μB": 3, "structure": "One V lies 1.20 Å beyond the sheet's outer plane of atoms, in a hollow, with 3 Se at 2.55 Å and 2 In at 3.54 Å. The sheet bends by 0.1 Å across the cell.", "largest_moments_μB": ["V 2.87"], "Bader_charges_e": ["V +1.24"], "one_electron_levels_in_the_gap_eV": {"HSE06": ["2.02 (×2): up, empty, 64% on V, 18% on In, 18% on Se", "2.10: up, empty, 51% on Se, 41% on In, 8% on V"], "r²SCAN+rVV10 with spin–orbit coupling": ["1.35 (×2): empty", "1.84: empty"]}, "charge_correction_eV": 2.87, "nearest_atoms": ["V 0.00 0.00 3.71", "Se 1.93 1.12 2.49", "Se -0.01 -2.24 2.50", "Se -1.94 1.12 2.50", "In 2.11 -1.23 1.16", "In -0.01 2.45 1.16", "In -2.13 -1.23 1.16"], "next_states_found": [{"higher_by_eV": {"HSE06": 0.11}, "net_spin_μB": 3, "structure": "One V lies 1.28 Å beyond the sheet's outer plane of atoms, in line with a site of In along the normal, with 3 Se at 2.55 Å and 1 In at 2.96 Å. The sheet bends by 0.2 Å across the cell."}]}, {"charge": 1, "method": "HSE06", "net_spin_μB": 4, "structure": "One V lies 1.38 Å beyond the sheet's outer plane of atoms, in a hollow, with 3 Se at 2.66 (×2) and 2.69 Å.", "largest_moments_μB": ["V 3.59", "Se 0.06", "Se 0.06", "Se 0.06"], "Bader_charges_e": ["V +0.85"], "one_electron_levels_in_the_gap_eV": {"HSE06": ["0.50: up, filled, 81% on V, 13% on Se, 6% on In", "0.67: up, filled, 84% on V, 11% on Se, 5% on In", "1.09: up, filled, 86% on V, 9% on Se, 5% on In", "1.54: up, filled, 76% on V, 13% on Se, 11% on In"], "r²SCAN+rVV10 with spin–orbit coupling": ["0.39: filled", "0.53: filled", "0.63: filled", "1.02: filled", "1.76: empty", "1.89: empty"]}, "charge_correction_eV": 0.74, "nearest_atoms": ["V 0.00 0.00 3.94", "Se 1.93 1.17 2.54", "Se -0.04 -2.24 2.50", "Se -2.00 1.17 2.56", "In 2.05 -1.16 1.23", "In -0.04 2.43 1.24", "In -2.12 -1.15 1.23"], "next_states_found": [{"higher_by_eV": {"HSE06": 0.17}, "net_spin_μB": 2, "structure": "One V lies 0.61 Å beyond the sheet's outer plane of atoms, in a hollow, with 3 Se at 2.48 (×2) and 2.61 Å and 3 In at 2.71, 3.31 and 3.33 Å. Of the host's atoms, these have drawn apart: In–Se from 2.65 to 3.14 Å and In–Se from 2.65 to 3.24 Å."}]}, {"charge": 0, "method": "HSE06", "net_spin_μB": 3, "structure": "One V lies 0.52 Å beyond the sheet's outer plane of atoms, in a hollow, with 3 Se at 2.51, 2.59 and 2.70 Å and 3 In at 2.67, 3.06 and 3.34 Å. Of the host's atoms, these have drawn apart: In–Se from 2.65 to 3.19 Å and In–Se from 2.65 to 3.74 Å.", "largest_moments_μB": ["V 2.83", "Se 0.06", "Se 0.06"], "Bader_charges_e": ["V +1.01"], "one_electron_levels_in_the_gap_eV": {"HSE06": ["0.29: up, filled, 58% on V, 31% on Se, 12% on In", "0.41: up, filled, 56% on V, 36% on Se, 8% on In", "0.53: up, filled, 39% on In, 31% on Se, 30% on V", "0.95: down, filled, 49% on In, 36% on Se, 15% on V"], "r²SCAN+rVV10 with spin–orbit coupling": ["0.42: filled", "0.54: filled", "0.83: filled", "0.88: filled", "1.03: filled"]}, "nearest_atoms": ["V 0.00 0.00 3.18", "Se -2.48 0.31 3.37", "Se 2.52 0.54 2.94", "In 0.17 1.74 1.15", "Se 0.19 -2.65 2.69", "In -2.05 -1.57 1.53", "In 2.33 -1.60 1.41"], "next_states_found": [{"higher_by_eV": {"HSE06": 0.01}, "net_spin_μB": 3, "structure": "One Se lies 0.84 Å outwards and 0.67 Å sideways from a site of Se, with 1 V at 2.50 Å and 2 In at 2.67 Å. From it, that site's other neighbours are 1 In at 3.94 Å. One V lies 0.73 Å beyond the sheet's outer plane of atoms, with 3 Se at 2.50 and 2.64 (×2) Å and 1 In at 2.59 Å. The sheet bends by 0.2 Å across the cell."}, {"higher_by_eV": {"HSE06": 0.41}, "net_spin_μB": 5, "structure": "One In lies 0.72 Å inwards and 1.10 Å sideways from a site of In, with 1 V at 2.74 Å, 3 In at 2.80 and 3.27 (×2) Å and 2 Se at 2.96 Å. From it, that site's other neighbours are 1 Se at 4.67 Å. One V lies 1.59 Å outwards and 0.34 Å sideways from a site of In, with 3 Se at 2.51 and 2.60 (×2) Å and 1 In at 2.74 Å."}]}, {"charge": -1, "method": "HSE06", "net_spin_μB": 4, "structure": "One In lies 0.96 Å inwards and 1.19 Å sideways from a site of In, with 1 V at 2.71 Å, 3 In at 2.75 and 3.24 (×2) Å and 1 Se at 3.14 Å. From it, that site's other neighbours are 2 Se at 3.76 and 4.30 Å. One V lies 1.53 Å outwards and 0.34 Å sideways from a site of In, with 3 Se at 2.54, 2.56 and 2.63 Å and 1 In at 2.71 Å. The sheet bends by 0.2 Å across the cell.", "largest_moments_μB": ["V 3.12", "In 0.30", "In 0.06", "Se 0.05", "Se 0.05", "In 0.05"], "Bader_charges_e": ["In +0.10", "V +0.97"], "one_electron_levels_in_the_gap_eV": {"HSE06": ["0.03: up, filled, 65% on Se, 34% on In", "0.45: up, filled, 58% on V, 27% on Se, 15% on In", "0.51: up, filled, 67% on V, 23% on Se, 10% on In", "0.82: up, filled, 63% on V, 26% on Se, 11% on In", "0.88: up, filled, 39% on V, 32% on In, 29% on Se", "1.51: up, filled, 57% on In, 27% on Se, 16% on V", "0.04 (×2): down, filled, 66% on Se, 34% on In", "1.21: down, filled, 55% on In, 42% on Se"], "r²SCAN+rVV10 with spin–orbit coupling": ["0.13 (×2): filled", "0.17 (×2): filled", "0.53: filled", "0.71: filled", "0.83: filled", "0.92: filled", "1.17: filled", "1.23: filled"]}, "charge_correction_eV": 0.66, "nearest_atoms": ["In -0.09 -0.75 0.45", "V 0.20 0.31 2.92", "Se 2.38 -0.96 3.27", "Se -0.15 2.85 2.79", "Se -2.22 -0.70 2.76", "In -0.34 0.74 -1.85", "In 1.96 -2.98 1.58", "In -2.16 -3.03 1.46", "In 1.94 -2.98 -1.26", "In -2.12 -2.93 -1.38", "Se 1.92 -0.74 -2.66", "In 1.81 3.85 1.39", "In 3.88 0.36 1.56", "In -2.06 3.85 1.32", "In -4.09 0.43 1.31", "Se -2.31 -0.82 -2.97"], "next_states_found": [{"higher_by_eV": {"HSE06": 0.09}, "net_spin_μB": 2, "structure": "One Se lies 1.44 Å outwards and 0.56 Å sideways from a site of Se, with 1 V at 2.37 Å and 1 In at 2.60 Å. From it, that site's other neighbours are 2 In at 3.77 Å. One V lies 0.46 Å beyond the sheet's outer plane of atoms, with 3 Se at 2.37 and 2.76 (×2) Å and 2 In at 2.71 Å. Around a taken site of Se, In–In has closed from 4.04 to 3.54 Å (×2). The sheet bends by 0.2 Å across the cell."}, {"higher_by_eV": {"HSE06": 0.15}, "net_spin_μB": 2, "structure": "One Se lies 0.94 Å outwards and 0.61 Å sideways from a site of Se, with 1 V at 2.51 Å and 2 In at 2.65 and 2.75 Å. From it, that site's other neighbours are 1 In at 3.84 Å. One V lies 0.58 Å beyond the sheet's outer plane of atoms, with 3 Se at 2.51, 2.60 and 2.66 Å and 1 In at 2.59 Å. Of the host's atoms, these have drawn together: In–In from 4.04 to 3.20 Å. Of the host's atoms, these have drawn apart: In–Se from 2.65 to 3.87 Å. The sheet bends by 0.2 Å across the cell. Its moments are opposed (a broken-symmetry state), so this isn't a true gap between multiplets."}]}], "lowest_neutral_shapes_of_the_search": [{"method": "r²SCAN+rVV10, roughly, in the small cell", "above_the_lowest_eV": 0.0, "net_spin_μB": 3, "structure": "One V lies 0.50 Å beyond the sheet's outer plane of atoms, in a hollow, with 3 Se at 2.46, 2.55 and 2.67 Å and 3 In at 2.64, 2.96 and 3.32 Å. Of the host's atoms, these have drawn apart: In–Se from 2.64 to 3.22 Å and In–Se from 2.64 to 3.65 Å."}, {"method": "r²SCAN+rVV10, roughly, in the small cell", "above_the_lowest_eV": 0.06, "net_spin_μB": 3, "structure": "One V lies 0.68 Å beyond the sheet's outer plane of atoms, in a hollow, with 3 Se at 2.47, 2.56 and 2.63 Å and 1 In at 2.57 Å. Of the host's atoms, these have drawn apart: In–Se from 2.64 to 3.19 Å and In–Se from 2.64 to 3.89 Å. The sheet bends by 0.1 Å across the cell."}, {"method": "r²SCAN+rVV10, roughly, in the small cell", "above_the_lowest_eV": 0.41, "net_spin_μB": 3, "structure": "One Se lies 0.83 Å outwards and 0.73 Å sideways from a site of Se, with 1 V at 2.47 Å and 2 In at 2.67 Å. From it, that site's other neighbours are 1 In at 3.64 Å. One V lies 1.27 Å beyond the sheet's outer plane of atoms, in a hollow, with 3 Se at 2.47, 2.50 and 2.52 Å and 1 In at 3.18 Å. Of the host's atoms, these have drawn together: In–In from 4.01 to 2.89 Å. Of the host's atoms, these have drawn apart: In–Se from 2.64 to 3.13 Å."}, {"method": "r²SCAN+rVV10, roughly, in the small cell", "above_the_lowest_eV": 0.42, "net_spin_μB": 1, "structure": "One V lies 0.33 Å beyond the sheet's outer plane of atoms, with 3 Se at 2.34 and 2.59 (×2) Å and 3 In at 2.65 (×2) and 3.37 Å. Of the host's atoms, these have drawn apart: In–Se from 2.64 to 3.22 Å and In–Se from 2.64 to 3.50 Å."}], "run_times": ["r²SCAN+rVV10 single point in our DFT code (36 atoms): 12 s on 4 vCPUs (AMD EPYC).", "r²SCAN+rVV10 rough relaxations of the search, up to eight in turn, in our DFT code, 27 runs (37 atoms): 106 to 8,183 s each on 4 vCPUs (AMD EPYC 9755).", "relaxations with a learned potential, and not DFT (37 atoms): 3 s on one shared H100.", "r²SCAN+rVV10 single point in our DFT code, 6 runs (144 to 145 atoms): 79 to 524 s each on 16 vCPUs (AMD EPYC, AMD EPYC 9755).", "r²SCAN+rVV10 relaxation in our DFT code, 16 runs (145 atoms): 603 to 2,012 s each on 16 vCPUs (AMD EPYC 9755).", "r²SCAN+rVV10 relaxation in our DFT code, in which at least one calculation stopped for want of memory, 3 runs (145 atoms): 815 to 1,266 s each on 16 vCPUs (AMD EPYC 9755).", "r²SCAN+rVV10 relaxation in our DFT code, 3 runs (145 atoms): 29 to 34 s each on one H100.", "HSE06 single point in our DFT code (144 atoms): 15 s on one H200.", "HSE06 relaxation in our DFT code, 23 runs (145 atoms): 26 to 71 s each on one H100.", "HSE06 search for a lower electronic state in our DFT code, 6 runs (145 atoms): 71 to 169 s each on one H100.", "r²SCAN+rVV10 search for a lower electronic state in our DFT code, 7 runs (145 atoms): 1,057 to 1,515 s each on 16 vCPUs (AMD EPYC 9755, Intel Xeon 6975P-C).", "screened hybrid single point in our DFT code (144 atoms): 53 s on one H200.", "screened hybrid single point with a search for a lower electronic state in our DFT code, 4 runs (145 atoms): 205 to 440 s each on one H100.", "rev-vdW-DF2 single point in our DFT code (144 atoms): 48 s on 16 vCPUs (AMD EPYC).", "rev-vdW-DF2 relaxation with a search for a lower electronic state in our DFT code, 4 runs (145 atoms): 823 to 1,147 s each on 16 vCPUs (AMD EPYC 9755).", "r²SCAN+rVV10 spin–orbit single point in our DFT code (144 atoms): 18 s on one H200.", "r²SCAN+rVV10 spin–orbit single point with a search for a lower electronic state in our DFT code, 4 runs (145 atoms): 59 to 107 s each on one H100."]}